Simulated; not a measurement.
{"formula": "BaMgAl3", "space_group": "I-4m2", "property": "Bader charges", "method": {"name": "r²SCAN, with Bader's analysis of the density", "program": "our DFT code", "known_error": "In our tests on over 100 crystals, our DFT code's and VASP's mean charges of an element differed by 0.01 e in the median, and by about 0.3 e at most, in perchlorates, where our DFT code's match a calculation with all the electrons."}, "notes": ["Sites are numbered by element in the order of the structure's list, and are given only where an element's atoms differ by 0.05 e or more.", "A Bader charge is not an oxidation state: in a salt it's usually smaller, and in an alloy it also counts how the atoms share the space.", "Our own script averages the atoms' charges, and gives any maximum of the density on a bond between two like atoms of a non-metal or metalloid to those atoms.", "Electrons between the atoms, as in an electride, count as an atom's unless the density has a maximum there."], "values": {"mean_charges_e": {"Ba": 1.14, "Mg": 1.38, "Al": -0.84}, "charges_of_unlike_sites_e": {"Al1": -0.35, "Al2": -1.08}, "mean_basin_volumes_Å3": {"Ba": 27.9, "Mg": 8.5, "Al": 29.9}}, "structure": {"cell": {"a": 4.623, "c": 11.799}, "sites": [["Ba", "2a", 0, 0, 0], ["Mg", "2c", 0, 0.5, 0.25], ["Al", "2d", 0, 0.5, 0.75], ["Al", "4e", 0, 0, 0.3858]], "relaxed_in": "r²SCAN", "starting_structure": "a calculated one from the Open Quantum Materials Database"}, "ground_state": {"method": "r²SCAN", "program": "our DFT code", "energy_above_hull_meV_per_atom": 7, "magnetic_order": "none"}, "run_times": {"this_property": ["Our DFT code, r²SCAN single point with Bader charges (5 atoms, 864 k-points): 14 s on 4 vCPUs (AMD EPYC)."]}}